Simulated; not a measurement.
{"formula": "SrSn3Te4", "space_group": "P4/mmm", "property": "large polarons", "method": {"name": "r²SCAN+rVV10, by Fröhlich's model and Feynman's solution of it, from the band masses, the Born charges and the vibrations at Γ, with the response to a field in r²SCAN", "program": "dft", "known_error": "In our tests on six simple semiconductors and halides, the electrons' coupling lay within 20% of the value that follows from measurements in five (listed by Devreese, arXiv:cond-mat/0004497) and was half of it in CuCl (whose measured phonon we took from memory), and holes, edges of d or f bands and compounds of Pb, Bi or Po weren't tested."}, "notes": ["Spin–orbit coupling is left out. Where an edge is made of the levels of Sn or Te, other than s levels, it can change that carrier's mass severalfold, and the other values change with the mass.", "Masses are in electron masses, at the polar phonons' energy from each band edge, and α is the Fröhlich coupling. The model leaves out short-range forces, which can trap a carrier whatever its α.", "Here k is in the reciprocal vectors of the cell that is given.", "The remaining notes are on the crystal's structure and ground state.", "The ground state's two gaps alone don't show whether spin–orbit coupling has inverted the bands.", "With spin–orbit coupling a gap in r²SCAN+rVV10 is usually too narrow, unless the bands are inverted, so it needn't be nearer the real one than the gap without."], "caution": "Some of these results are doubtful; see the notes after them.", "values": {"electron_frohlich_coupling": null, "electron_polaron_binding_meV": null, "electron_polaron_mass_m_e": null, "hole_frohlich_coupling": null, "hole_polaron_binding_meV": null, "hole_polaron_mass_m_e": null, "mean_longitudinal_polar_phonon_meV": null}, "structure": {"cell": {"a": 4.54, "c": 12.906}, "sites": [["Sr", "1a", 0, 0, 0], ["Sn", "1b", 0, 0, 0.5], ["Sn", "2h", 0.5, 0.5, 0.2534], ["Te", "1c", 0.5, 0.5, 0], ["Te", "1d", 0.5, 0.5, 0.5], ["Te", "2g", 0, 0, 0.2566]], "relaxed_in": "r²SCAN+rVV10", "starting_structure": "a calculated one, made by putting other elements into a structure from the Materials Project or the Crystallography Open Database and relaxing it with the learned potential PET-OMat"}, "ground_state": {"method": "r²SCAN+rVV10", "program": "dft", "energy_above_hull_meV_per_atom": 28, "magnetic_order": "none"}, "notes_on_the_results": {"notes": ["A vibration at Γ is imaginary, at 49i cm⁻¹, so the crystal would distort. That vibration's kinetic energy is 56% Sn and 44% Te.", "ε∞ is 29.66. What follows is for the undistorted crystal, and leaves out any vibration that stays imaginary with the long wave's own field. By the others, 1/ε∞ − 1/ε₀, as a mean over directions, is 0.0435. The longitudinal polar modes that screen most lie between 10 and 17 meV. Of all this, only ε∞ counts as a value.", "Electrons, at X: the conductivity mass is 0.11, and α uses ⟨√m⟩² = 0.13. Summed over the polar modes, α is 0.56, and with a mean phonon of 12 meV the length √(ħ/2mω) is 49.4 Å. The polaron is bound by 6.7 meV, and its mass is 0.12. With the band's anisotropy, the coupling is taken to add to the polaron's mass as α = 0.76 would in a round band. By direction and band, the masses run from about 0.068 to 0.53 or more, so one mass stands for them only roughly. None of these numbers for the electrons counts as a value, since the crystal would distort.", "Holes, at X: the conductivity mass is 0.045, and α uses ⟨√m⟩² = 0.047. Summed over the polar modes, α is 0.33, and with a mean phonon of 12 meV the length √(ħ/2mω) is 83.4 Å. The polaron is bound by 3.9 meV, and its mass is 0.048. Another valley at a point near k = (0.41, 0, 0.5), 0.15 eV further from the gap, is left out. None of these numbers for the holes counts as a value, since the crystal would distort.", "With so narrow a calculated gap, ε∞ and a light band's mass can be far off, and the polarons' values with them.", "The remaining notes are on the crystal's structure and ground state.", "In r²SCAN+rVV10, a gap as narrow as this crystal's is often half the real one, or less."]}, "run_times": {"this_property": ["r²SCAN+rVV10 finite-difference Γ-point phonons with their ground state (8 atoms, 128 k-points): 2.0 min on 4 vCPUs (Intel Xeon 6975P-C).", "r²SCAN DFPT permittivity and Born charges with their ground state (8 atoms, 128 k-points, 432-point k-mesh for the density and further k-points of its own for the field's response): 13 min on 4 vCPUs (Intel Xeon 6975P-C).", "r²SCAN+rVV10 single point with band energies, 3 runs (8 atoms, 100 k-points): from 13 s (bands at 7 k-points) to 36 s (bands at 56 k-points) on 4 vCPUs (Intel Xeon), summing to 69 s.", "Together these used 63 vCPU-minutes."]}}